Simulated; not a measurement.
{"formula": "Cu2IrIn", "space_group": "P4/mmm", "property": "optical response and colour of a metal", "method": {"name": "r²SCAN", "program": "dft", "known_error": "In our tests on 21 metals, its reflectance near 633 nm missed the measured one by 4 percentage points in the median, but by 19 to 28 in copper, TiN and AuAl₂, and in an earlier test by 38 in VN."}, "notes": ["The spectrum is that of independent particles, without local fields or spin–orbit coupling. The free electrons' damping isn't calculated, but taken as 0.1 eV. The transitions between bands are smeared by 0.1 eV, and their lifetimes, which would smooth peaks and dips, are left out.", "A reflectance is a flat surface's at normal incidence, and the colour is that of its mirror reflection in daylight. They and ε are means over polarisations. The film is free-standing and has that mean ε, and the sunlight is AM1.5G. The sphere is far smaller than the wavelength, and a value for a range is a mean over photon energy. The dip is the lowest clear local minimum from 390 to 750 nm, and its place is only rough.", "r²SCAN puts the filled d bands of Cu too high, so any transitions from them begin too low, in a true metal by some tenths of an eV.", "The lowest plasmon is taken as the first energy at which ε₁ rises through zero with an ε₂ under 2, or under 5 if that zero is sharp. The strongest peak of energy loss can lie far higher. Over 8 eV ε₁ often grazes zero, so the plasmon can be many eV wide, and another zero could have counted. Its energy hasn't been tested against measurement."], "structure": {"cell": {"a": 3.846, "c": 3.864}, "sites": [["Cu", "2e", 0, 0.5, 0.5], ["Ir", "1a", 0, 0, 0], ["In", "1c", 0.5, 0.5, 0]], "relaxed_in": "r²SCAN", "starting_structure": "a calculated one from the Alexandria database"}, "values": {"unscreened_plasma_energy_of_free_electrons_eV": 5.4, "least_unscreened_plasma_energy_over_polarisations_eV": 3.85, "polarisation_of_plasmon_and_onset": "across c", "lowest_plasmon_eV": 14.68, "interband_onset_eV": null, "reflectance_percent": {"450 nm": 53, "550 nm": 51, "633 nm": 56, "650 nm": 57}, "permittivity_at_633_nm": {"ε1": -3.9, "ε2": 16}, "dip_in_reflectance": {"wavelength_nm": 510, "reflectance_percent": 47}, "interband_ε2": {"0.5 eV": 43, "0.75 eV": 28, "1 eV": 30, "1.25 eV": 25, "1.5 eV": 24, "2 eV": 16, "3 eV": 14, "5 eV": 7.9}, "plasmonic_quality_−ε1/ε2_at_633_nm": 0.24, "colour_CIELAB": {"L*": 77, "a*": 5, "b*": 0, "C*": 5}, "sunlight_absorbed_by_an_opaque_piece_percent": 39, "daylight_through_a_10_nm_film_percent": 29, "width_of_hyperbolic_range_eV": 0.0, "absorption_of_a_small_sphere_in_water_um2_per_um3": {"400 to 700 nm": 16, "700 to 1350 nm": 5.2}, "mean_interband_ε2_from_800_to_2500_nm": 29}, "ground_state": {"method": "r²SCAN", "program": "dft", "energy_above_hull_meV_per_atom": 56, "magnetic_order": "none"}, "notes_on_the_results": {"notes": ["The free electrons' plasma energy is 5.40 eV (6.0 across c and 3.9 along c). The plasmon is given for light polarised across c, where the crystal conducts best. That polarisation's ε₁ first rises through zero at 4.31 eV, but with an ε₂ of 6.6 that is too damped to count as a plasmon. The lowest zero that is sharp, or has little loss, is the plasmon at 14.68 eV.", "Up to 8 eV, the mean ε₂ of the transitions between bands has a local peak of 8.5 at 5.6 eV. For light polarised across c, the ε₂ of the transitions between bands is already over 1 at 0.3 eV, the lowest energy that is looked at, so no onset is given. A clear window, in which it stays under 1 just above the plasmon, is looked for only where the plasmon lies under 5 eV.", "At 633 nm, depending on the polarisation, it reflects 59% across c and 51% along c, a contrast of 8 points.", "The absorption of a small sphere of it in water has no strong, clear peak between 0.5 and 5 eV, but rises to 54 μm² per μm³ by 5 eV. The sphere's plasmon needs ε₁ near −3.5 and a small ε₂.", "From 5.58 eV to 7.29 eV, ε₁ is negative for one polarisation and positive for another, and that is the widest of several such stretches. But to count as hyperbolic it has to be larger in size than ε₂ in both, and no such range is 0.05 eV wide. Within that stretch it comes nearest at 6.56 eV, where ε is −1.7 + 5.5i across c and 1.6 + 5.0i along c."]}, "run_times": {"this_property": ["r²SCAN single point with independent-particle optics (4 atoms, 1,008 k-points, 252-point k-mesh for the optics, 60 bands, k·p interpolation between the k-points): 35 s on 4 vCPUs (AMD EPYC)."]}}